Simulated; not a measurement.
{"step": "NH3* + Cl* → NH2* + HCl*", "face": "Mo(111)", "about": "Part of a network of reactions for the thermal atomic layer deposition of Mo on itself. The slab was cut from the crystal at rev-vdW-DF2's lattice (a = 3.149 Å), and is 9.7 Å thick, with its lowest 50% of atoms held. In rev-vdW-DF2 its surface energy is 8% above that of the lowest face that was tried, (110). In rev-vdW-DF2's tests of this slab with Cl, CO and an adatom, a finer k-mesh than the energies' moved an energy of adsorption by up to 0.03 eV (1.5%), a wider cell (where the site was the same) by 0.010 eV (0.6%), and more held layers by 0.06 eV (3.7%), where the percentages are of those energies' mean size.", "method": "Plane-wave PAW DFT in our DFT code. rev-vdW-DF2 made the structures and vibrations, from starts that learned potentials proposed, and r²SCAN+rVV10, optB88-vdW and RPBE are single points on those structures. optB88-vdW is close kin to rev-vdW-DF2, so their agreement shows little, and RPBE has no dispersion, so it binds large fragments too weakly. A star marks what is adsorbed. Each fragment is alone in its cell on a clean face, where a film that grows is crowded and rough. Energies are electronic, with no zero-point energy unless they say so. The slab is Mo84, with its lowest 42 atoms held, in a cell of 1.20 nm² by 25 Å, with a dipole correction. Its k-mesh is 2×2 shifted for structures and 3×3 shifted for energies, which are extrapolated from a Gaussian smearing of 0.2 eV. Each energy had a search for lower electronic states. rev-vdW-DF2's also tested for a magnet, and the other methods have spin only where it found one. Wavenumbers are with the slab held still, so by the reduced mass the stretch of a bond to one of its atoms is too low, by up to about half where that atom is much the lighter. Reactants and products are each at their lowest found, and apart, from runs that aren't among those timed here. Atoms count as bonded within 1.22 times the sum of their covalent radii plus 0.1 Å, and hollows of different stacking aren't told apart.", "search": "The learned potential PET-MAD began 36 scans and 80 guesses with the bonds half made, and refined the lowest, which it also tried at 24 other places. Another learned potential climbed from 32 copies of the lowest tops. DFT tried 1 of the lowest paths, and a lower one may exist. Moves between sites and conformers are taken to be faster than the step. One calculator jumped between all these structures, which is the likely cause of any warning on its trajectory's energy.", "known_errors": ["Against 15 barriers of small molecules on Ru, Rh, Ir and NiAl, derived from measurements (three are those of functionals that match molecular beams, one of them RPBE), the mean absolute error was 0.41 eV (46% of the mean size) in rev-vdW-DF2, 0.50 (55%) in r²SCAN+rVV10, 0.35 (39%) in optB88-vdW and 0.16 (18%) in RPBE. On average rev-vdW-DF2 put the 7 from the gas 0.56 eV (77%) too low, the 5 splittings on the surface 0.29 eV (31%) too low and the 3 recombinations 0.28 eV (22%) too high. In rev-vdW-DF2, 29 differences between them of over 0.2 eV (0.87 on average) were 58% off, and 86% had the right sign. So rev-vdW-DF2 missed our pass mark (0.2 eV and 25%, with differences under 50% off and 85% right in sign). RPBE met it. Trends between faces are barely tested. No measured case had a halogen, a precursor or a large ligand, or was on Mo or a silicide.", "A random 162 steps were searched again on PET-MAD alone, about three times as hard and from another seed. In rev-vdW-DF2 its top was over 0.1 eV lower (about 14% of a typical barrier) in 24, and that much higher in 11. Only 10 of the lower ones were converged saddles that lead to the products, and those were at most 0.5 eV lower.", "As a test of the program alone, VASP made r²SCAN+rVV10 single points on the same structures for 1099 steps of smaller fragments without spin. Its barriers differed from our DFT code's by a mean 0.004 eV (0.6% of their mean size), and by at most 0.03."], "outcome": "The top is a saddle that was converged on DFT's forces, with a negative curvature along its mode. DFT relaxations from its two sides gave the structures before and after it. Those could stop at 0.05 eV/Å, so either may be a shelf and no true minimum.", "top_above_the_reactants_eV": {"r²SCAN+rVV10": 1.91, "RPBE": 1.79}, "rates": {"about": "By transition-state theory, at kT/h over the highest in free energy of the top and the two sides, with no tunnelling, diffusion or count of equivalent paths. Where two fragments meet, a constant is per site, and is to be multiplied by both coverages. The adsorbate's atoms vibrate harmonically on a rigid slab, with imaginary modes and those under 50 cm⁻¹ raised to that, which understates the entropy of what is loosely bound.", "°C": [200, 300, 400], "forward": {"rev-vdW-DF2_zero_point_change_to_the_top_eV": -0.15, "rev-vdW-DF2_prefactor_over_the_top_at_300_°C_per_s": "2.3e+12", "log10_rate_constant_per_s": {"rev-vdW-DF2": [-5.0, -1.9, 0.2], "r²SCAN+rVV10": [-6.4, -3.1, -0.7], "optB88-vdW": [-5.0, -1.9, 0.2], "RPBE": [-5.2, -2.1, 0.1], "range": [1.4, 1.2, 0.9], "range_without_RPBE": [1.4, 1.2, 0.9]}}}, "in_rev-vdW-DF2": {"apart": {"NH3*": "N to 1 Mo", "Cl*": "Cl to 3 Mo", "NH2*": "N to 2 Mo"}, "along_the_path": {"before": {"eV_against_the_top_on_the_structures_mesh": -1.28, "parting_N1–H4_Å": 1.03, "forming_H4–Cl5_Å": 2.84, "bonded": "N to 1 Mo; Cl to 2 Mo"}, "top": {"eV_against_the_top_on_the_structures_mesh": 0.0, "parting_N1–H4_Å": 2.08, "forming_H4–Cl5_Å": 1.32, "bonded": "N to 2 Mo; Cl to 1 Mo"}, "after": {"eV_against_the_top_on_the_structures_mesh": -0.08, "parting_N1–H4_Å": 3.04, "forming_H4–Cl5_Å": 1.31, "bonded": "N to 2 Mo; Cl to 1 Mo"}}, "at_the_top": {"bonds_to_the_slab_Å": {"N1–Mo(s)": [2.2, 2.23], "Cl5–Mo(s)": [2.76]}, "own_bonds_Å": {"N1–H2": 1.03, "N1–H3": 1.03, "H4–Cl5": 1.32}, "bader_charge_e": -0.58, "bader_charges_e": {"N1": -1.21, "H2": 0.34, "H3": 0.34, "H4": 0.31, "Cl5": -0.35}, "work_function_eV": {"clean": 4.27, "with_it": 3.86}, "d_band_centre_of_the_bonded_atoms_when_clean_eV": -0.15, "largest_move_of_a_slab_atom_Å": 0.12, "wavenumbers_cm-1": "302i 36 62 89 113 312 324 428 531 690 746 1456 2468 3298 3386", "structure_Å": "N1 0.00 0.00 1.45; H2 -0.81 0.35 1.98; H3 0.43 -0.75 2.00; H4 1.10 1.20 2.74; Cl5 2.00 2.16 2.61; Mo(s) -0.51 -0.63 -0.62; Mo(s) 1.16 1.31 0.11"}}, "notes": ["HCl* has no energy, as it relaxed to Cl* + H*."], "doubts": ["Some of these results are doubtful; see the notes after them."], "notes_on_the_results": {"doubts": ["No minimum was found for HCl on this face, so the barrier leaves out the products. With HCl as a gas they lie 2.00 eV above the reactants in rev-vdW-DF2, and 0.23 eV above this top, so freeing it takes at least that much more."]}, "run_times": ["a search for a fragment's poses with the learned potential PET-MAD (88 atoms): 239 s on 16 vCPUs (Intel Xeon).", "a search for a step's saddles with the learned potential PET-MAD (89 atoms): 2,169 s on 16 vCPUs (Intel Xeon).", "rev-vdW-DF2 search for a saddle and its ends in our DFT code, with the learned potential PET-MAD choosing the steps, 2 runs (89 atoms): 737 to 1,660 s each on 16 vCPUs (AMD EPYC, Intel Xeon).", "rev-vdW-DF2 relaxation of a slab in our DFT code (84 atoms): 71 s on 16 vCPUs (Intel Xeon).", "rev-vdW-DF2 single point on a slab in our DFT code, with a search for lower electronic states, 3 runs (84 to 89 atoms): 55 to 929 s each on 16 vCPUs (AMD EPYC, Intel Xeon).", "r²SCAN+rVV10 single point on a slab in our DFT code, with a search for lower electronic states, 2 runs (84 to 89 atoms): 183 to 334 s each on 16 vCPUs (AMD EPYC, Intel Xeon).", "optB88-vdW single point on a slab in our DFT code, with a search for lower electronic states, 2 runs (84 to 89 atoms): 81 to 84 s each on 16 vCPUs (AMD EPYC, Intel Xeon).", "RPBE single point on a slab in our DFT code, with a search for lower electronic states, 2 runs (84 to 89 atoms): 75 to 168 s each on 16 vCPUs (AMD EPYC, Intel Xeon).", "searches for saddles and their ends with a learned potential, and not DFT (89 atoms): 39 s on one shared H100.", "rev-vdW-DF2 force constants of an adsorbate by finite differences in our DFT code (89 atoms): 721 s on 16 vCPUs (AMD EPYC)."]}